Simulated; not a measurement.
{"formula": "Tl2AgHgCl6", "space_group": "C2/m", "property": "orbital make-up of the electronic states", "method": {"name": "r²SCAN+rVV10, with Löwdin's projections of the states", "program": "our DFT code", "known_error": "In our tests on 61 crystals, our DFT code and VASP agreed within 0.05 eV on a centre and 1 point on a share nine times in ten, but another choice of orbitals often changes a share by 10 to 60% of itself, and typically moves a centre by 0.1 eV, or by 0.3 for an early metal's d and 0.7 for a metal's p."}, "notes": ["Our DFT code projects the states on free atoms' orbitals, made orthogonal by Löwdin's method, and our own script averages over energy, so counts and shares are approximate.", "A shell's centre is the mean energy of the middle 80% of its filled states, over all its element's atoms, and its marks are the means around their 10% and 90% points. Its count includes its share of the bonds, so a formally empty shell has one too.", "Energies are from the valence-band top, and states are counted down to −12 eV, or −17 for Tl 6s, Tl 6p, Hg 5d and Cl 3p. A shell may have gaps between its marks, so its centre is a mean and needn't be a level. Weight in a distant band can pull a mark far out, and the centre too.", "The shares of the highest filled and the lowest empty state are means over any states that are degenerate with them. Those within 0.3 eV can differ, since a flatter band nearby can outweigh that state.", "The rest of the states lies in shells that aren't named, such as most elements' outer s, or in no orbital, as between the atoms. Most metals' empty p shells aren't projected on, so their neighbours' counts and shares take in part of that weight.", "These states are calculated without spin–orbit coupling, which would split Hg 5d and Tl 6p.", "The remaining notes are on the crystal's structure and ground state.", "Without a U, the gap in r²SCAN+rVV10 of a compound with moments on an open d shell can be several times too narrow.", "r²SCAN+rVV10 can choose the wrong magnetic order, or give one to a crystal that really has none."], "structure": {"cell": {"a": 11.754, "b": 7.065, "c": 7.778, "beta": 121.5}, "sites": [["Tl", "4i", 0.275, 0, 0.7897], ["Ag", "2a", 0, 0, 0], ["Hg", "2d", 0, 0.5, 0.5], ["Cl", "4i", 0.267, 0, 0.3614], ["Cl", "8j", 0.0498, 0.2439, 0.8238]], "relaxed_in": "r²SCAN+rVV10", "starting_structure": "a calculated one from the Alexandria database"}, "values": {"filled_shells": {"Tl 6s": {"electrons_per_atom": 2.0, "centre_eV": -3.28, "lower_mark_eV": -4.8, "upper_mark_eV": -0.8}, "Tl 6p": {"electrons_per_atom": 0.7, "centre_eV": null, "lower_mark_eV": null, "upper_mark_eV": -1.6}, "Ag 4d": {"electrons_per_atom": 9.5, "centre_eV": -3.4, "lower_mark_eV": -4.8, "upper_mark_eV": -1.4}, "Hg 5d": {"electrons_per_atom": 9.9, "centre_eV": -6.21, "lower_mark_eV": -6.9, "upper_mark_eV": -4.4}, "Cl 3p": {"electrons_per_atom": 5.5, "centre_eV": -2.34, "lower_mark_eV": -4.7, "upper_mark_eV": -1.0}}, "shares_within_0.3_eV_of_the_valence_band_top_percent": {"Cl 3p": 69, "Ag 4d": 25, "Hg 5d": 3, "Tl 6s": 1, "the rest": 2}, "shares_within_0.3_eV_of_the_conduction_band_bottom_percent": {"Cl 3p": 62, "Ag 4d": 32, "Hg 5d": 3, "the rest": 3}, "shares_of_the_highest_filled_state_percent": {"Cl 3p": 70, "Ag 4d": 27, "Hg 5d": 1, "the rest": 2}, "shares_of_the_lowest_empty_state_percent": {"Cl 3p": 60, "Ag 4d": 31, "Hg 5d": 4, "Tl 6p": 1, "the rest": 4}}, "ground_state": {"method": "r²SCAN+rVV10", "program": "our DFT code", "energy_above_hull_meV_per_atom": 42, "magnetic_order": "antiferromagnetic"}, "notes_on_the_results": {"notes": ["Part of Tl 6p lies far down, among the s bands, which pull its lower mark down to −14.9 eV, and can pull its centre too, which comes out at −5.14 eV, so neither is given as a value.", "The remaining notes are on the crystal's structure and ground state.", "The crystal's relaxation began in space group P2_1/c with 20 atoms in the primitive cell, and ended within 0.03 Å of the higher symmetry of space group C2/m."]}, "run_times": {"this_property": ["Our DFT code, r²SCAN+rVV10 single point with density of states (40 atoms, 36 k-points, 200-point k-mesh for the density of states, spin-polarised): 2.0 min on 16 vCPUs (AMD EPYC)."]}}